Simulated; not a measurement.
{"formula": "CaY4S7", "space_group": "Cm", "property": "spin–orbit splittings at the band edges", "method": {"name": "r²SCAN with spin–orbit coupling", "program": "dft", "known_error": "In our tests on 11 semiconductors with no atom heavier than tellurium, r²SCAN's split-off energies were typically 5% under the measured ones (in Carrier and Wei, arXiv:cond-mat/0403409), while its gaps are usually too narrow, and its spin splittings have had only one test against measurement (Sakano et al., arXiv:1205.3005)."}, "notes": ["The bands, and so the gap, were made self-consistent with spin–orbit coupling, with no atom moved.", "Coordinates of k are in the reciprocal axes of the conventional cell.", "The remaining notes are on the crystal's structure and ground state.", "The gap in r²SCAN is typically 20 to 30% too narrow, by our tests."], "values": {"r²SCAN_gap_without_the_coupling_eV": 1.44, "r²SCAN_gap_with_the_coupling_eV": 1.44, "valence_top_at": "Γ", "conduction_bottom_at": "zone-boundary point k = (1, 0, 0)", "valence_spin_splitting_meV": 0, "valence_spin_splitting_coefficient_α_eV_Å": "under 0.05", "conduction_spin_splitting_meV": 0, "conduction_spin_splitting_coefficient_α_eV_Å": "under 0.05"}, "structure": {"cell": {"a": 12.869, "b": 3.837, "c": 11.657, "beta": 104.87}, "sites": [["Ca", "2a", 0, 0, 0], ["Y", "2a", 0.1199, 0, 0.4189], ["Y", "2a", 0.2278, 0, 0.8439], ["Y", "2a", 0.4252, 0, 0.6193], ["Y", "2a", 0.8138, 0, 0.2283], ["S", "2a", 0.0755, 0, 0.632], ["S", "2a", 0.1613, 0, 0.2073], ["S", "2a", 0.3682, 0, 0.0683], ["S", "2a", 0.4616, 0, 0.3711], ["S", "2a", 0.6067, 0, 0.9023], ["S", "2a", 0.7786, 0, 0.4724], ["S", "2a", 0.8505, 0, 0.7697]], "relaxed_in": "r²SCAN", "starting_structure": "a calculated one from the Alexandria database"}, "ground_state": {"method": "r²SCAN", "program": "dft", "energy_above_hull_meV_per_atom": 27, "magnetic_order": "none"}, "notes_on_the_results": {"notes": ["Without the coupling, neither edge is a threefold level that lies clear of the other bands, so no split-off energy is given.", "Spins at the valence edge: the band's two branches lie within 1 meV of each other. Near Γ they have no splitting that is linear in k, or one with a coefficient under 0.05 eV Å. The fit gives about 0.023, which is too small to be resolved here.", "Spins at the conduction edge: the band's two branches lie within 1 meV of each other. Near the zone-boundary point k = (1, 0, 0) they have no splitting that is linear in k, or one with a coefficient under 0.05 eV Å. The fit gives about 0.006, which is too small to be resolved here."]}, "run_times": {"this_property": ["r²SCAN+SOC single point with band energies (12 atoms, 36 k-points, with a search for the band edges over many further k-points): 50 s on 16 vCPUs (AMD EPYC)."]}}